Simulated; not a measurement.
{"material": "A free film of polar orthorhombic (Pca2₁) Hf0.5Zr0.5O2 with (001) faces, 6 layers of cations thick, in a 1×2 cell, at its crystal's own lattice, with 2 × (OH⁻ added on the polarisation's positive face and H⁺ added on its negative one) in the cell", "series": ["A free film of polar orthorhombic (Pca2₁) Hf0.5Zr0.5O2 with (001) faces, 6 layers of cations thick, in a 1×2 cell, at its crystal's own lattice. What changes is what cancels the polarisation's bound charge.", "A free film of a compound in the phase polar orthorhombic (Pca2₁) with (001) faces, 6 layers of cations thick, in a 1×2 cell, at its crystal's own lattice, with 2 × (OH⁻ added on the polarisation's positive face and H⁺ added on its negative one) in the cell. What changes is the compound.", "A free film of polar orthorhombic (Pca2₁) Hf0.5Zr0.5O2 with (001) faces, 6 layers of cations thick, in a 1×2 cell, at its crystal's own lattice, with n × (OH⁻ added on the polarisation's positive face and H⁺ added on its negative one) in the cell. What changes is the number n."], "method": "Plane-wave PAW DFT in VASP 6.6.1, with static nuclei and a 600 eV cutoff, on a neutral periodic film of Zr12Hf12O50H4 with 14 Å of vacuum and a dipole correction. It was cut from the crystal's r²SCAN+rVV10 structure (indexed on a cell of 5.249, 5.038 and 5.061 Å at 90.0°, 90.0° and 90.0°), with a face of 5.038 × 10.498 Å at 90.0°. Hf and Zr fill alternate planes, which cross the film. Energies are on a 2×1 k-mesh that is shifted off Γ. Levels are on a 2×1 one with Γ, which can miss a band's edge, and so are HSE06's energies, as differences from r²SCAN+rVV10's. One-shot HSE06 is HSE06's energy and levels on r²SCAN+rVV10's orbitals, without self-consistency. There is no vibrational energy, substrate or electrode. The learned potential PET-MAD, with an electrostatic term of ours, relaxed 1034 arrangements of a face on 1 cut of the crystal, with the inside held, and then 48 whole films. It also relaxed 6 starts made from the forms that like films take at another thickness or strain, in a smaller cell or in a like compound, or from its own with Hf and Zr exchanged. With steps from PET-MAD, r²SCAN+rVV10 relaxed 3 structures, and this is the lowest that keeps the phase. The others ended +0.06 and +0.15 eV from it. No larger cell was searched, and no other phase unless this film or a like one fell into it. Its cations were cut only as they can be in the face's smallest cell. Every atom was free, with no symmetry. The other functionals' values are single points on that structure and on its crystal's. By our own marks, a film keeps its phase if at most a twentieth of its middle layers' bonds break, as few are new, and as vectors they lie within 0.35 Å of the crystal's on average. A bond that moves by over 1.2 Å counts as broken.", "known_errors": ["We have no measured energy for this sort of ending.", "The crystals' ionisation energies in HSE06, one-shot or self-consistent, against 9 from photoemission on oxides and GaN: 7% off on average (our mark is 10%), and 3 are too large in size; the changes between them are 71% off (mark 50%), and 24 of 27 go the right way. This missed our marks.", "A search with twice the effort, from another seed, found a lower form, by over 0.02 J/m², in 3 of 34 films with an ending or moved ions that keep their phase. The largest gain was 0.09 J/m², or 8% of their mean surface energy.", "The records give the forms so found, but a film with no such start may have missed as much.", "With hydrogen on the faces, the levels depend on which of several nearly tied arrangements is lowest. In 33 of our first 94 watered films with several forms, those within 0.1 eV of each other differed by over 0.5 eV in the vacuum's step, and by up to 1.9 eV, or 30% of an ionisation energy.", "In PBEsol, Quantum ESPRESSO's energies for each area differ from VASP's by 1.1% on average, in 82 of our bare films.", "On average over the 306 of our bare Hf0.5Zr0.5O2 films that had both, one-shot HSE06 differs from self-consistent HSE06 by 0.2% in the energy for each area, +0.05 eV (+0.6%) in the ionisation energy and +0.13 eV (+2.4%) in the gap."], "doubts": ["Some of these results are doubtful; see the notes after them."], "thickness_at_the_crystal's_density_nm": 1.52, "r²SCAN+rVV10_phase": "Of the 84 bonds that its middle has as cut, it has broken 0, and it has made 0 new. As vectors they lie 0.08 Å from the crystal's. The coordination there is 6.7. So it keeps its phase.", "energies": {"about": "The film's energy over that of its crystal and the gases, for the area of its two faces, so it's their mean. The cell takes up 2 H2O, as free molecules at 0 K.", "surface_energy_J_per_m2": {"r²SCAN+rVV10": 1.385, "r²SCAN": 1.188, "PBEsol": 1.123, "LDA": 1.25, "one-shot HSE06": 1.123, "HSE06": 1.119, "spread_as_percent_of_the_main_value": 19}, "the_compound's_usual_phase": "monoclinic (P2₁/c)", "the_film's_energy_over_that_phase's_crystal_and_the_gases_meV_per_cation": {"r²SCAN+rVV10": 420.3, "r²SCAN": 382.2, "PBEsol": 364.8, "LDA": 387.6, "one-shot HSE06": 375.6, "HSE06": 375.0}, "its_own_crystal's_part_of_that_meV_per_cation": {"r²SCAN+rVV10": 39.3, "r²SCAN": 55.3, "PBEsol": 55.8, "LDA": 43.9, "one-shot HSE06": 66.7, "HSE06": 67.1}, "energy_of_the_change_from_the_bare_film_eV": {"for": "each pair of charges", "r²SCAN+rVV10": -1.301, "r²SCAN": -0.941, "PBEsol": -0.961, "LDA": -1.589, "one-shot HSE06": -0.624, "HSE06": -0.626, "methods_agree_on_the_sign": "yes"}}, "r²SCAN+rVV10_stress": {"about": "The film's stress beyond its crystal's, as the mean of its two faces. It's positive where a face would shrink, and x is along the cell's first axis.", "surface_stress_N_per_m": {"xx": 1.51, "yy": 1.01, "xy": -0.64}}, "r²SCAN+rVV10_polarisation": {"the_crystal's_bound_charge_by_formal_charges": "1.83 e on each face of the cell (55 μC/cm²), positive on the bottom", "opposite_charge_of_the_moved_ions_e": 2, "cations'_mean_shift_against_the_anions_along_x_y_and_the_normal_A": {"in_the_crystal": [0.0, 0.0, -0.289], "in_the_film's_middle": [-0.009, -0.005, -0.315]}, "about_that_shift": "The film's is the crystal's, plus the mean change in each middle cation's offset from the centre of the 8 anions that are its nearest in the unstrained crystal.", "that_shift_in_the_middle_along_the_crystal's_as_percent_of_it": 109}, "levels_eV": {"the_top's_vacuum_over_the_bottom's": {"r²SCAN+rVV10": -0.95, "r²SCAN": -0.95, "PBEsol": -0.92, "LDA": -0.94, "HSE06": -1.06}, "about_the_edges": "Against the vacuum beside each face. The film's own edges are its last filled and first empty levels, wherever in the film they lie. The crystal's edges are those of the bulk, placed by the mean potential at the middle layers' cations, so they leave out surface states and confinement.", "the_film's_own_edges": {"r²SCAN+rVV10": {"top": {"ionisation_energy": 5.89, "electron_affinity": 1.69}, "bottom": {"ionisation_energy": 6.86, "electron_affinity": 2.65}, "gap": 4.21}, "one-shot HSE06": {"top": {"ionisation_energy": 6.65, "electron_affinity": 1.31}, "bottom": {"ionisation_energy": 7.61, "electron_affinity": 2.27}, "gap": 5.33}, "HSE06": {"top": {"ionisation_energy": 6.53, "electron_affinity": 1.38}, "bottom": {"ionisation_energy": 7.59, "electron_affinity": 2.43}, "gap": 5.15}}, "the_crystal's_edges": {"r²SCAN+rVV10": {"top": {"ionisation_energy": 5.82, "electron_affinity": 1.24}, "bottom": {"ionisation_energy": 6.79, "electron_affinity": 2.2}, "gap": 4.58}, "one-shot HSE06": {"top": {"ionisation_energy": 6.57, "electron_affinity": 0.75}, "bottom": {"ionisation_energy": 7.54, "electron_affinity": 1.71}, "gap": 5.83}, "HSE06": {"top": {"ionisation_energy": 6.47, "electron_affinity": 0.75}, "bottom": {"ionisation_energy": 7.53, "electron_affinity": 1.8}, "gap": 5.73}}, "a_triplet's_energy_over_this_state_in_r²SCAN+rVV10": "about 4.5. "}, "r²SCAN+rVV10_structure": {"about": "Coordinations are Hoppe's effective ones, with their weighted bond lengths. An anion's charge is Bader's, with its hydrogens'. A face's anions are those down to 1.2 Å under its outer layer of cations.", "space_group_within_0.05_A": "P1", "its_cut_leaves_two_like_faces": false, "the_crystal": {"coordination": 6.8, "bond_A": 2.139, "bader_charge_e": 2.67, "anions": ["8 O on 3 cations at 2.11 Å, -1.33 e", "8 O on 4 cations at 2.18 Å, -1.34 e"]}, "layers_of_cations_from_the_top": {"coordination": [5.4, 6.6, 6.7, 6.7, 6.8, 5.5], "bond_A": [2.084, 2.153, 2.137, 2.139, 2.141, 2.08], "bader_charge_e": [2.62, 2.67, 2.67, 2.67, 2.66, 2.62]}, "spacings_between_them_A": [2.562, 2.546, 2.514, 2.521, 2.417], "their_changes_from_the_crystal's_percent": [1.2, 0.6, -0.6, -0.4, -4.5], "each_face's_anions_and_any_foreign_ones_inside": {"top": ["2 O on 2 cations at 2.01 Å, -1.26 e", "3 O on 3 cations at 2.15 Å, -1.32 e", "1 O on 4 cations at 2.23 Å, -1.36 e", "2 OH on 2 cations at 2.25 Å, -0.72 e"], "bottom": ["3 O on 2 cations at 1.99 Å, -1.29 e", "1 O on 3 cations at 2.18 Å, -1.28 e", "2 O on 4 cations at 2.23 Å, -1.38 e", "2 OH on 2 cations at 2.21 Å, -0.69 e"]}, "cell_A": [[5.038, 0.0, 0.0], [-0.003, 10.498, 0.0], [0.0, 0.0, 30.5]], "fractional_positions": {"H": "0.4627 0.6155 0.7704; 0.4209 0.1292 0.7693; 0.6818 0.4590 0.2424; 0.2935 0.1824 0.2296", "O": "0.9567 0.4022 0.7405; 0.4463 0.1576 0.7396; 0.4496 0.6055 0.7392; 0.4932 0.8840 0.7372; 0.9070 0.1720 0.6813; 0.9328 0.6680 0.6807; 0.0361 0.9224 0.6791; 0.4816 0.3708 0.6682; 0.9801 0.4091 0.6577; 0.4456 0.1107 0.6560; 0.4545 0.6166 0.6559; 0.5249 0.8663 0.6543; 0.9209 0.0704 0.5948; 0.0727 0.8171 0.5936; 0.9388 0.5718 0.5903; 0.0733 0.3111 0.5888; 0.5508 0.3859 0.5785; 0.4619 0.1337 0.5741; 0.5408 0.8839 0.5733; 0.4647 0.6328 0.5730; 0.0762 0.9371 0.5113; 0.0806 0.4394 0.5112; 0.9270 0.1832 0.5101; 0.9257 0.6854 0.5100; 0.5490 0.3693 0.4927; 0.4615 0.1154 0.4910; 0.4637 0.6186 0.4900; 0.5457 0.8697 0.4900; 0.0856 0.3133 0.4327; 0.0955 0.8104 0.4297; 0.9250 0.0613 0.4285; 0.9224 0.5617 0.4283; 0.5393 0.3838 0.4097; 0.4551 0.1277 0.4089; 0.4606 0.6311 0.4059; 0.5542 0.8823 0.4053; 0.8913 0.2012 0.3543; 0.0840 0.9373 0.3510; 0.9264 0.6893 0.3498; 0.0736 0.4436 0.3496; 0.4285 0.1265 0.3276; 0.5293 0.3705 0.3273; 0.5451 0.8773 0.3196; 0.4649 0.6207 0.3188; 0.8664 0.0581 0.2840; 0.0537 0.3077 0.2719; 0.1177 0.8230 0.2669; 0.9265 0.5730 0.2643; 0.5294 0.4008 0.2439; 0.4172 0.1216 0.2420", "Zr": "0.1796 0.2860 0.7048; 0.2856 0.7675 0.6971; 0.7391 0.2404 0.6196; 0.7348 0.7320 0.6139; 0.2676 0.2643 0.5314; 0.2693 0.7670 0.5310; 0.7343 0.2305 0.4493; 0.7434 0.7349 0.4484; 0.2549 0.2666 0.3699; 0.2933 0.7703 0.3650; 0.8020 0.7369 0.2903; 0.6993 0.2349 0.2844", "Hf": "0.7376 0.5092 0.6982; 0.6773 0.0061 0.6968; 0.2607 0.4814 0.6140; 0.2617 0.9876 0.6135; 0.7311 0.0185 0.5326; 0.7337 0.5167 0.5320; 0.2659 0.4856 0.4507; 0.2705 0.9825 0.4488; 0.7159 0.5135 0.3673; 0.7312 0.0243 0.3643; 0.2299 0.9963 0.2879; 0.2324 0.4701 0.2869"}}, "notes_on_the_results": {"doubts": ["The bare film leaves this phase, so the energy of the change from it includes that, and is only rough. "]}, "run_times": ["a crystal's r²SCAN+rVV10 relaxation in VASP, with steps from PET-MAD, 2 runs (12 atoms): 219 to 255 s each on 16 vCPUs (AMD EPYC).", "a search of the faces with the learned potential PET-MAD, 5 runs (36 to 78 atoms): 232 to 714 s each on 16 vCPUs (AMD EPYC).", "a film's r²SCAN+rVV10 relaxation in VASP, with steps from PET-MAD, 13 runs (36 to 78 atoms): 726 to 4,136 s each on 16 vCPUs (AMD EPYC, Intel Xeon).", "relaxations with the learned potential PET-MAD, 5 runs (36 to 78 atoms): 44 to 91 s each on 8 vCPUs (AMD EPYC).", "a film's single points in VASP, in r²SCAN+rVV10, r²SCAN, PBEsol and the LDA, with Bader's charges by critic2, 2 runs (36 to 78 atoms): 469 to 1,964 s each on 16 vCPUs (AMD EPYC, Intel Xeon).", "a film's r²SCAN+rVV10 single point in VASP, as a triplet (78 atoms): 2,674 s on 16 vCPUs (AMD EPYC).", "a film's one-shot HSE06 single point in VASP, after one in r²SCAN+rVV10 (78 atoms): 649 s on 32 vCPUs (AMD EPYC).", "a film's HSE06 single point in VASP, after one in r²SCAN+rVV10, 2 runs (36 to 78 atoms): 2,094 to 6,246 s each on 32 vCPUs (AMD EPYC).", "a crystal's single points in VASP, in r²SCAN+rVV10, r²SCAN, PBEsol and the LDA, with Bader's charges by critic2, 2 runs (12 to 24 atoms): 192 to 470 s each on 8 vCPUs (AMD EPYC).", "a crystal's one-shot HSE06 single point in VASP, after one in r²SCAN+rVV10 (24 atoms): 182 s on 16 vCPUs (AMD EPYC).", "a crystal's HSE06 single point in VASP, after one in r²SCAN+rVV10, 3 runs (12 to 24 atoms): 653 to 1,308 s each on 32 vCPUs (AMD EPYC, Intel Xeon).", "a crystal's single points in VASP, in r²SCAN+rVV10, r²SCAN, PBEsol and the LDA, with Bader's charges by critic2, 2 runs (12 atoms): 215 to 322 s each on 16 vCPUs (AMD EPYC).", "a crystal's one-shot HSE06 single point in VASP, after one in r²SCAN+rVV10, 3 runs (12 atoms): 125 to 210 s each on 8 vCPUs (AMD EPYC).", "a film's one-shot HSE06 single point in VASP, after one in r²SCAN+rVV10 (36 atoms): 390 s on 16 vCPUs (Intel Xeon).", "a crystal's HSE06 single point in VASP, after one in r²SCAN+rVV10 (12 atoms): 576 s on 16 vCPUs (Intel Xeon).", "a molecule's r²SCAN+rVV10 relaxation in VASP, and its single points in the other functionals (3 atoms): 457 s on 16 vCPUs (AMD EPYC)."]}